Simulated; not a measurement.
{"formula": "Rb2Zn3PtF12", "space_group": "R-3m", "property": "spin–orbit splittings at the band edges", "method": {"name": "r²SCAN with spin–orbit coupling", "program": "dft", "known_error": "In our tests on 11 semiconductors with no atom heavier than tellurium, r²SCAN's split-off energies were typically 5% under the measured ones (in Carrier and Wei, arXiv:cond-mat/0403409), while its gaps are usually too narrow, and its spin splittings have had only one test against measurement (Sakano et al., arXiv:1205.3005)."}, "notes": ["The bands, and so the gap, were made self-consistent with spin–orbit coupling, with no atom moved.", "The crystal has an inversion, which with time reversal keeps every level twofold, so no band's spins are split.", "Coordinates of k are in the reciprocal axes of the conventional cell.", "The remaining notes are on the crystal's structure and ground state.", "In our tests on compounds of Rh, Ir, Pd, Pt or Au with oxygen or a halogen, the gap in r²SCAN was typically 30 to 50% narrower than HSE06's, which may itself be too wide."], "values": {"r²SCAN_gap_without_the_coupling_eV": 2.28, "r²SCAN_gap_with_the_coupling_eV": 2.34, "valence_top_at": "Γ", "conduction_bottom_at": "near k = (0.39, 0, 1.06)", "valence_spin_splitting_meV": 0, "valence_spin_splitting_coefficient_α_eV_Å": 0, "conduction_spin_splitting_meV": 0, "conduction_spin_splitting_coefficient_α_eV_Å": 0}, "structure": {"cell": {"a": 7.254, "c": 18.801}, "sites": [["Rb", "6c", 0, 0, 0.3988], ["Zn", "9d", 0.5, 0, 0.5], ["Pt", "3a", 0, 0, 0], ["F", "18h", 0.1311, 0.8689, 0.945], ["F", "18h", 0.1329, 0.8671, 0.1889]], "relaxed_in": "r²SCAN", "starting_structure": "a calculated one from the Alexandria database"}, "ground_state": {"method": "r²SCAN", "program": "dft", "energy_above_hull_meV_per_atom": 55, "magnetic_order": "none"}, "notes_on_the_results": {"notes": ["Without the coupling, neither edge is a threefold level that lies clear of the other bands, so no split-off energy is given."]}, "run_times": {"this_property": ["r²SCAN+SOC single point with band energies (18 atoms, 50 k-points, with a search for the band edges over many further k-points): 11 s on 16 vCPUs (Intel Xeon)."]}}